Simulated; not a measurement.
{"formula": "Gd3CuGeS7", "space_group": "P6_3", "property": "magnetic ground state among collinear orders", "method": {"name": "r²SCAN", "program": "dft", "known_error": "On compounds whose moments are Gd's in our tests, it told rightly whether a magnet has a net moment or is an antiferromagnet in 74 of 88, and gave a net moment to 14 of the 68 antiferromagnets. Its competing phases and elements may have used any of our builds. Put on one zero, their energies agreed within 0.13 meV per atom in nine of ten, but about one magnetic run in fifty ended in another state."}, "notes": ["The moments are spins alone, and a site's is that within a sphere whose radius is about 0.4 of its atom's shortest bond.", "The gap in r²SCAN is typically 20 to 30% too narrow, by our tests."], "caution": "Some of these results are doubtful; see the notes after them.", "values": {"magnetic_order": "ferrimagnetic", "kind_of_order_is_decided_in_this_method": false, "net_moment_μB_per_formula_unit": 7.0, "magnetisation_T": 0.33, "site_moments_μB": {"Gd": [6.97, -6.97]}, "list_of_orders": [{"order": "spins opposed in half of the Gd–Gd pairs at 4.27 Å, 2/3 at 5.40 Å, half at 5.56 Å and all at 5.82 Å", "energy_meV_per_magnetic_atom": -1.1}, {"order": "spins opposed in 1/3 of the Gd–Gd pairs at 4.27 Å, 2/3 at 5.40 Å, 1/3 at 5.56 Å and none at 5.82 Å", "energy_meV_per_magnetic_atom": -0.9}, {"order": "the ground state's order (spins opposed in 2/3 of the Gd–Gd pairs at 4.27 Å, 2/3 at 5.40 Å, none at 5.56 Å and none at 5.82 Å)", "energy_meV_per_magnetic_atom": -0.8}, {"order": "spins opposed in 2/3 of the Gd–Gd pairs at 4.27 Å, 2/3 at 5.40 Å, 1/3 at 5.56 Å and none at 5.82 Å", "energy_meV_per_magnetic_atom": -0.7}, {"order": "parallel spins", "energy_meV_per_magnetic_atom": 0}]}, "structure": {"cell": {"a": 9.96, "c": 5.824}, "sites": [["Gd", "6c", 0.1315, 0.3573, 0], ["Cu", "2a", 0, 0, 0.0496], ["Ge", "2b", "1/3", "2/3", 0.417], ["S", "2b", "1/3", "2/3", 0.7921], ["S", "6c", 0.0961, 0.2555, 0.533], ["S", "6c", 0.1008, 0.58, 0.2601]], "relaxed_in": "r²SCAN", "starting_structure": "a calculated one from the Materials Project"}, "ground_state": {"method": "r²SCAN", "program": "dft", "energy_above_hull_meV_per_atom": 0}, "notes_on_the_results": {"notes": ["By their coarse meshes of k-points, the list's energies can be several meV off.", "The magnetic order is undecided, since the lowest states are too close to rank with confidence. One of them has opposed spins and no net moment, and the values are for another. Spins are opposed in 2/3 of the Gd–Gd pairs at 4.27 Å and in 2/3 at 4.69 Å. The pairs that S bridges at over 140° are Gd–S–Gd at 5.40 Å (151°), 2/3 opposed; and Gd–S–Gd at 5.56 Å (144°) and 5.82 Å (146°), all parallel.", "No state is clearly lower than this one, of those found from 14 collinear starts. The list's distances and energies, per Gd, are from rougher runs with fewer k-points, on the structure relaxed from parallel spins. With the full k-points, and relaxed only where that promised a gain, this state lies 0.8 meV per Gd below parallel spins. Relaxing this order promised next to no gain, so its structure is the one to which the parallel start relaxed. In the rougher runs, an opposed order at −0.5 meV per Gd has a gap in r²SCAN that is 0.14 eV wider than parallel spins'. The list leaves out further states, from −0.6 up."]}}